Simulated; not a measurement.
{"formula": "Y2Cr4Co3C3", "space_group": "C2/c", "property": "Bader charges", "method": {"name": "r²SCAN, with Bader's analysis of the density", "program": "our DFT code", "known_error": "In our tests on over 100 crystals, our DFT code's and VASP's mean charges of an element differed by 0.01 e in the median, and by about 0.3 e at most, in perchlorates, where our DFT code's match a calculation with all the electrons."}, "notes": ["A Bader charge is not an oxidation state: in a salt it's usually smaller, and in an alloy it also counts how the atoms share the space.", "Our own script averages the atoms' charges, and gives any maximum of the density on a bond between two like atoms of a non-metal or metalloid to those atoms.", "Electrons between the atoms, as in an electride, count as an atom's unless the density has a maximum there.", "The remaining notes are on the crystal's structure and ground state.", "r²SCAN puts the magnetic metals Cr, Fe and Co too low in energy beside many of their compounds, so one that has been made can seem unstable, most of all where that element is among its competing phases.", "r²SCAN can give a metal moments that are too large, or that the real one lacks, and can choose the wrong order."], "values": {"mean_charges_e": {"Y": 1.68, "Cr": 0.89, "Co": -0.72, "C": -1.59}, "mean_basin_volumes_Å3": {"Y": 13.4, "Cr": 10.4, "Co": 16.8, "C": 11.1}}, "structure": {"cell": {"a": 8.942, "b": 5.186, "c": 13.483, "beta": 103.63}, "sites": [["Y", "8f", 0.0357, 0.0802, 0.8741], ["Cr", "8f", 0.1101, 0.4046, 0.0765], ["Cr", "8f", 0.2293, 0.4224, 0.4237], ["Co", "4e", 0, 0.4197, 0.25], ["Co", "8f", 0.2499, 0.3368, 0.7503], ["C", "4c", 0.25, 0.25, 0], ["C", "8f", 0.0901, 0.2703, 0.5]], "relaxed_in": "r²SCAN", "starting_structure": "a calculated one from the Open Quantum Materials Database"}, "ground_state": {"method": "r²SCAN", "program": "our DFT code", "energy_above_hull_meV_per_atom": 136, "magnetic_order": "ferromagnetic"}, "run_times": {"this_property": ["Our DFT code, r²SCAN single point with Bader charges (24 atoms, 300 k-points, spin-polarised): 5.1 min on 16 vCPUs (Intel Xeon)."]}}